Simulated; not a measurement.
{"formula": "TiW3N4", "space_group": "Pm-3m", "property": "dilute substitutional solute", "of": {"solute": "Cu"}, "method": {"name": "r²SCAN supercell, relaxed in a fixed cell and corrected for its strain", "program": "dft", "known_error": "In pure non-magnetic metals, plain r²SCAN missed 22 measured heats of solution by 0.13 eV on average and up to 0.5, 32 changes of volume by 0.6 Å³ and up to 3.8, with transition metals' the worst, and 18 bindings with a vacancy by 0.07 eV and up to 0.2, and all three heats at saturation were 0.3 to 0.7 eV too high; no compound was checked."}, "notes": ["One atom of Cu took the place of one of W or Ti or N in a supercell of 72 atoms that repeats every 9.6 Å, and the atoms were relaxed in the fixed cell. Each of four unlike sites was calculated.", "No site between the atoms was calculated. Each relaxation kept its starting symmetry, so a lower form with less would have been missed. Zero-point motion and the entropy of vibrations are left out.", "An element's sites are numbered in the order in which the structure lists them.", "The values leave out spin–orbit coupling."], "values": {"heat_of_solution_from_its_element_eV": null, "heat_of_solution_at_saturation_eV": null, "change_of_volume_Å3_per_solute_atom": null}, "structure": {"cell": {"a": 4.305}, "sites": [["Ti", "1a", 0, 0, 0], ["W", "3c", 0, 0.5, 0.5], ["N", "1b", 0.5, 0.5, 0.5], ["N", "3d", 0.5, 0, 0]], "relaxed_in": "r²SCAN", "starting_structure": "an ordered model of a disordered alloy, made by putting other elements into a structure from the Materials Project or the Crystallography Open Database and relaxing it with the learned potential PET-OMat"}, "ground_state": {"method": "r²SCAN", "program": "dft", "energy_above_hull_meV_per_atom": 534, "magnetic_order": "none"}, "notes_on_the_results": {"notes": ["With the Cu on W, a check fails. The crystal itself has a lower form, into which the defect lets it relax. With the atom put back, the supercell of 72 atoms relaxes to 162 meV per atom under the crystal, or 11.66 eV in all. There N has moved furthest, by 0.45 Å, and to within 0.1 Å the space group is P-1. So the numbers below are only as calculated, and none counts as a value.", "Its heat of solution on W is −1.80 eV, counted from fcc Cu (space group Fm-3m), so dissolving it gives off heat. By these energies the host can't form from its gas at 1000 K and 1 bar, so that is in the growth that needs the least of it, with a chemical potential, counted from the element at 0 K, of 0.00 eV for W, in equilibrium with elemental W and solid TiN from the Materials Project. It would be 0.63 eV on Ti, 1.82 eV on N1 and 3.50 eV on N2. None of the compounds of Cu that were calculated would form first in that growth, so the heat at saturation is the same. With little or no cost even then, it may dissolve far beyond the dilute limit, or form a compound that isn't listed. The host lies 534 meV per atom above its competing phases, which set the chemical potentials. Its own atoms' are on average that much higher, and one element's may be several times that, which would shift the heats.", "Relaxing moves the nearest atoms: 6 N by between 0.08 Å inwards and 0.08 Å outwards. By the cell's stress and the host's bulk modulus, each atom of Cu would shrink the crystal by 1.8 Å³, or 18% of a mean atom's volume. The Cu has next to no moment.", "With the Cu on Ti, a check fails. The crystal itself has a lower form, into which the defect lets it relax. With the atom put back, the supercell of 72 atoms relaxes to 159 meV per atom under the crystal, or 11.47 eV in all. There N has moved furthest, by 0.47 Å, and to within 0.1 Å the space group is R-3. With the Cu on N1, a check fails. The crystal itself has a lower form, into which the defect lets it relax. With the atom put back, the supercell of 72 atoms relaxes to 159 meV per atom under the crystal, or 11.47 eV in all. There N has moved furthest, by 0.47 Å, and to within 0.1 Å the space group is R-3. With the Cu on N2, a check fails. The crystal itself has a lower form, into which the defect lets it relax. With the atom put back, the supercell of 72 atoms relaxes to 168 meV per atom under the crystal, or 12.12 eV in all. There N has moved furthest, by 0.42 Å, and to within 0.1 Å the space group is P-1. The electrons or holes that it frees crowd the bands of so small a supercell, which can make its energy far too high. That bears on no value, but does on any figure above for that site or pair."]}, "run_times": {"this_property": ["Choice of a supercell: 3 s on 16 vCPUs (Intel Xeon).", "r²SCAN single point, 15 runs: from 24 s (8 atoms, 1,944 k-points) to 3.4 min (72 atoms, 6×6×6 k-mesh) on 16 vCPUs (AMD EPYC), summing to 24 min.", "r²SCAN relaxation in a fixed cell, 8 runs (72 atoms, 3×3×3 k-mesh): from 41 s (9 steps) to 3.5 min (21 steps) on 16 vCPUs (AMD EPYC), summing to 12 min.", "Together these used 9.7 vCPU-hours.", "Its runs, timed or not, include those on the perfect crystal, but not any shared ones behind its elements' energies and its competing phases."]}}